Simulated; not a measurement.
{"title": "H₂O breaking the Si–O back bond of (*O)₃Si(OH), on amorphous SiO₂ with 1.4 free OH per nm², at site 2", "sort": "cleavage of a back bond", "process": "chemical etching, by neutral molecules or atoms in a vacuum, with no ions, light or solvent", "equation": "(*O)₃Si(OH) + H₂O(g) → (*O)₂Si(OH)₂ + *OH", "notation": "A star marks an atom that is bound to the rest of the solid, a dot a dangling bond, and (g) one molecule or atom in the gas.", "surface": "amorphous SiO₂ with 1.4 free OH per nm². The values are those of this slab's site 2 alone, and a glass's other sites can differ widely, even with the same formula.", "molecules": ["H₂O, water"], "series": [{"series": "A molecule breaks one of a surface atom's bonds (the proton's relay: none; the surface: amorphous SiO₂ with 1.4 free OH per nm²; the site: 2; the bond: to *O (a back bond); the atom's end groups: (OH); the atom's bonds to the solid: 3)", "what_changes": "the etchant", "here": "H₂O"}, {"series": "A molecule breaks one of a surface atom's bonds (the etchant: H₂O; the surface: amorphous SiO₂ with 1.4 free OH per nm²; the site: 2; the bond: to *O (a back bond); the atom's end groups: (OH); the atom's bonds to the solid: 3)", "what_changes": "the proton's relay", "here": "none"}, {"series": "A molecule breaks one of a surface atom's bonds (the etchant: H₂O; the proton's relay: none; the surface: amorphous SiO₂ with 1.4 free OH per nm²; the site: 2; the bond: to *O (a back bond); the atom's bonds to the solid: 3)", "what_changes": "the atom's end groups", "here": "(OH)"}, {"series": "A molecule breaks one of a surface atom's bonds (the etchant: H₂O; the proton's relay: none; the atom's end groups: (OH); the atom's bonds to the solid: 3; the kind of bond: one to the solid)", "what_changes": "the surface and its site, and where an atom has unlike bonds the one that breaks", "here": "amorphous SiO₂ with 1.4 free OH per nm²; site 2; (*O)₃Si(OH); bond to *O (a back bond)"}, {"series": "A molecule breaks one of a surface atom's bonds (the etchant: H₂O; the proton's relay: none; the surface: amorphous SiO₂ with 1.4 free OH per nm²; the site: 2; the atom's end groups at first: (OH); the kind of bond: one to the solid; the earlier steps' gas: H₂O)", "what_changes": "the number of earlier steps on that atom", "here": "0, (*O)₃Si(OH), bond to *O (a back bond)"}], "method": {"slab": "The slab was cut from a glass that the learned potential PET-MAD-S 1.6 quenched from the melt, and that r²SCAN+rVV10 relaxed to zero stress. Its lower part is held, and the cut bonds there are capped with H or OH. That potential chose which silanols to condense, and annealed the top, and r²SCAN+rVV10 then chose among several forms. For this record DFT relaxed all but the 34 held atoms of the slab's 95 (Si₂₉H₈O₅₈), in a periodic cell of 12.05 by 12.04 Å at 91° (1.45 nm²) that is 25 Å high. The cell's sides and the held atoms' places were set beforehand, with our DFT code, another plane-wave PAW code.", "dft": "Plane-wave PAW DFT in VASP 6.6.1, with a cutoff of 500 eV, the Γ point alone, Gaussian smearing of 0.01 eV and a dipole correction. Each gas is one molecule in a box, at the same cutoff. The PAW datasets are VASP's H_GW, O_GW_new and Si, whose projectors are applied in real space on slabs. Structures were converged on r²SCAN+rVV10's own forces, to 0.03 eV/Å unless a doubt says otherwise, by our optimiser, in which a learned potential only chooses the next point. Each energy is then a single point from a fresh start, with its total moment held at a whole number. Where a closed shell on a slab had orbitals that polarise easily, or a narrow gap, a start with opposed moments was tried too, and a triplet if that won, if the gap was narrow or, in r²SCAN+rVV10, if one atom had filled and empty levels close together. A molecule with a small gap was tried at other total moments. Other methods began from r²SCAN+rVV10's moments, and on a slab kept an open shell's total. The lowest state is given, and that search can miss a lower one. The values in HSE06-D3(BJ), rev-vdW-DF2 and RPBE are such single points on r²SCAN+rVV10's structures, and not those methods' own minima or saddles. RPBE has no dispersion term, so can put a state that dispersion binds, as it does a large adsorbed molecule, far too high. Short launches in RPBE start each run, seed its spins, and print the charges of r²SCAN+rVV10's orbitals, which they then hold still. Their energies and forces, of which VASP can warn, aren't used. HSE06's exact exchange is on VASP's coarser grid (PRECFOCK = Fast), which by an estimate puts about 1% of such cases off by 0.02 to 0.05 eV, or over 10% of a small value.", "search": "Paths were searched with the potential PET-MAD (PET-MAD-S 1.6, learned from r²SCAN without spin), with D3(BJ) added. From 3 choices of reacting atoms it relaxed 179 poses with the bonds half made, tried to climb from 26 of them to saddles, and drove the bonds from 16 other starts, and found 36 paths, repeats included. 5 of the lowest paths were then tried in DFT. The record gives one that runs downhill from the gas if there is one, and otherwise the lowest, preferring those without side reactions. Each saddle has a negative curvature in DFT, and was followed down on both sides. A lower path, or another reaction altogether, may exist. Any barrier between the gas and the path's start wasn't searched for in DFT. Beside those counts, a second search from 40 new starts, with another learned potential, offered DFT two further paths. The lowest product was also sought by a second search, from new starts.", "clusters": "A value “on a cluster” is the slab's in HSE06-D3(BJ), plus the named method's less HSE06-D3(BJ)'s on H12O13Si6, which is cut from each structure around the reacting atoms, with H on its 9 cut bonds. A gas is its own cluster. Those runs are PySCF's, all-electron and scalar-relativistic (X2C), with density fitting and no counterpoise correction. The functionals are in x2c-TZVPPall with added diffuse functions, and the VV10 and rVV10 terms are evaluated on densities that were converged without them. Whatever the cluster leaves out, such as most of a molecule's binding by dispersion, stays the hybrid's. As a test of the cut, the change from r²SCAN+rVV10 to HSE06-D3(BJ) in the barrier differs by 0.06 eV between cluster and slab, or 5% of that value. In six steps of deposition, ωB97M-V's values on a cluster lay a mean 0.07 eV (6%) from its values on the whole slab in our DFT code, mostly binding more, and 0.19 eV (25%) for one adsorption.", "zero_point_terms": "They are harmonic, from the vibrations of 10 atoms at and around the reacting bonds, with all the others held. DFT's are from central differences of 0.03 Å, which soften the turning of an X–H, so that a free H₂'s or HF's reads up to about 200i cm⁻¹. "}, "known_errors": ["Where 17 saddles from the same search were set against experiments, mostly for small molecules on silicon and metals, r²SCAN+rVV10's energy from the gas was off by 0.38 eV on average (70% of their mean size), and too low in 16. Against seven measured activation energies of eliminations from silanes, halodisilanes and germanes in the gas, r²SCAN+rVV10 with zero-point terms was off by 0.18 eV on average (8%), and missed our mark on the changes between like reactions (0.28 eV off, or about 100% of their mean size). On those molecules ωB97M-V (7%) and CCSD(T) (5%) met our marks. The highest step of one atom's removal didn't predict the measured activation energies of eight whole etches of Si and SiO₂, and missed our mark. Three of those, all by halogens or their atoms, had a stage for which no path to a stable product was found, and the other five were off by 0.8 eV on average (about 80%). These checks, and any counts of repeated searches, are from calculations in our DFT code, another code. The quickest 26 of 28 steps that were searched afresh in both codes had the same sort of outcome, though in one a search found only a part of the path. Their r²SCAN+rVV10 barriers and other energies differed by a mean 0.018 eV (under 2%), and by at most 0.05 eV but for two reaction energies (0.13 and 0.28 eV), whose searches probably found different products. The other 2 weren't compared.", "In a random 44 steps with a whole barrier, a harder search from another seed moved that by a mean 0.04 eV (3%), and lowered no highest saddle by over 0.05 eV, but in two it found only a barrier 0.3 or 0.5 eV (5 or 48%) higher. Of eight with a partial or stray path, it lowered one by 1.05 eV (75% of those barriers' mean). Of 11 with no barrier, it gave a saddle in one. ", "Energies are electronic ones, extrapolated to no smearing, with no zero-point, thermal or entropy terms and no spin–orbit coupling. They hold for this slab and coverage, and the slab's size wasn't varied for this case."], "doubts": ["This is one patch of 1.5 nm² of one glass, whose sites differ from each other and from other patches'. It has strained small rings, and hollows about 5 Å deep. Its two silanols are a vicinal pair, with no hydrogen bond. One top Si is strongly flattened, and may be unusually reactive.", "Some of these results are doubtful; see the notes after them."], "reacting_bonds": {"mechanism_searched": "The reacting Si atom gains OH, and the O atom from which it parts gains H.", "site_and_mechanism": "directly", "bonds_to_form": ["Si72–O96", "O93–H97"], "bonds_to_break": ["O96–H97", "Si72–O93"]}, "outcome": "Three saddles were found on the path.", "values": [{"quantity": "barrier", "definition": "The energy of saddle 1 less that of the adsorbed complex. It's the path's largest rise from a minimum to a later saddle. The path itself starts 0.74 eV above the latter, and no barrier between those two was calculated. Each method takes its own largest such value, among the sound states that it calculated, so in ωB97M-V on a cluster it's from the adsorbed complex to saddle 2.", "eV": {"r²SCAN+rVV10": 1.08, "HSE06-D3(BJ)": 1.15, "rev-vdW-DF2": 1.05, "RPBE": 1.37, "ωB97M-V on a cluster": 1.13}, "agreement": "The slab's 3 methods with dispersion span 0.10 eV, or 9% of r²SCAN+rVV10's value.", "zero_point_term_to_add_eV": {"r²SCAN+rVV10": -0.02}}, {"quantity": "saddle's energy from the gas", "definition": "The energy of saddle 1 less that of the reactants apart. It's negative where the saddle lies below the gas's level. Each method takes its own largest such value, among the sound states that it calculated, so in ωB97M-V on a cluster it's from the reactants apart to saddle 2.", "eV": {"r²SCAN+rVV10": -0.07, "HSE06-D3(BJ)": 0.1, "rev-vdW-DF2": 0.05, "RPBE": 0.9, "ωB97M-V on a cluster": 0.07}, "agreement": "The slab's 3 methods with dispersion disagree on the sign, and span 0.17 eV. RPBE, without dispersion, has the opposite sign to r²SCAN+rVV10. ωB97M-V on a cluster has the opposite sign to r²SCAN+rVV10.", "zero_point_term_to_add_eV": {"r²SCAN+rVV10": 0.13}}, {"quantity": "reverse barrier", "definition": "The energy of saddle 1 less that of the path's end. It's the largest such rise on the way back from the path's end. Each method takes its own largest such value, among the sound states that it calculated, so in ωB97M-V on a cluster it's from the path's end to saddle 2.", "eV": {"r²SCAN+rVV10": 1.93, "HSE06-D3(BJ)": 2.02, "rev-vdW-DF2": 1.75, "RPBE": 2.14, "ωB97M-V on a cluster": 1.98}, "agreement": "The slab's 3 methods with dispersion span 0.27 eV, or 14% of r²SCAN+rVV10's value.", "zero_point_term_to_add_eV": {"r²SCAN+rVV10": 0.01}}, {"quantity": "largest rise", "definition": "Each method's own largest rise from one state to a later one, between the reactants and the products, among the states that it calculated. In r²SCAN+rVV10 it's from the adsorbed complex to saddle 1.", "eV": {"r²SCAN+rVV10": 1.08, "HSE06-D3(BJ)": 1.15, "rev-vdW-DF2": 1.05, "RPBE": 1.37, "ωB97M-V on a cluster": 1.13}, "agreement": "The slab's 3 methods with dispersion span 0.10 eV, or 9% of r²SCAN+rVV10's value.", "zero_point_term_to_add_eV": {"r²SCAN+rVV10": -0.02}}, {"quantity": "adsorption energy", "definition": "The energy of the adsorbed complex less that of the reactants apart. It's negative where the gas binds, before it reacts. Only places near the reacting sites were searched.", "eV": {"r²SCAN+rVV10": -1.16, "HSE06-D3(BJ)": -1.06, "rev-vdW-DF2": -1.0, "RPBE": -0.47, "ωB97M-V on a cluster": -1.06}, "agreement": "The slab's 3 methods with dispersion agree on the sign, and span 0.16 eV, or 14% of r²SCAN+rVV10's value. RPBE, without dispersion, has the same sign as r²SCAN+rVV10.", "zero_point_term_to_add_eV": {"r²SCAN+rVV10": 0.15}}, {"quantity": "reaction energy", "definition": "The energy of the path's end less that of the reactants apart. It's negative where the step releases energy. The product is the minimum in which this path ends, and may not be the lowest.", "eV": {"r²SCAN+rVV10": -2.0, "HSE06-D3(BJ)": -1.92, "rev-vdW-DF2": -1.7, "RPBE": -1.23, "ωB97M-V on a cluster": -1.91}, "agreement": "The slab's 3 methods with dispersion agree on the sign, and span 0.30 eV, or 15% of r²SCAN+rVV10's value. RPBE, without dispersion, has the same sign as r²SCAN+rVV10.", "zero_point_term_to_add_eV": {"r²SCAN+rVV10": 0.12}}], "notes": ["A separate search over sites and conformers found no product of this equation alone that lies more than 0.05 eV below this path's.", "No rate is given, since the barrier or the vibrations that were calculated don't support one."], "states": {"about": "All of these are r²SCAN+rVV10's, unless a key names another method. An atom's number is its place in the cell, and a bonded neighbour is any atom within about 1.3 times the sum of the covalent radii, which at a saddle can be a mere contact. Energies count from the surface before the step, with any arriving gas far away. An imaginary wavenumber is from DFT's curvature along a direction that the optimiser's model gave, so its size is roughly a lower limit. Stiff vibrations are the harmonic ones above 1300 cm⁻¹, of the atoms around the reacting bonds alone. A slab's gap and edges are those of the whole thin slab at its k-points, surface states and underside included, so they aren't the material's own. Where a molecule has no bound empty level, its LUMO is a state of its box. The dipole is the whole cell's, and is positive where its positive end is on top. Bader's charges are from VASP's smooth valence density, in basins that critic2 found, and in tests lay up to 0.23 e from those of our DFT code (about 6% of Si's, and 10% of H's). ", "in_order": [{"state": "the surface before the step", "is": "a minimum", "lengths_Å": {"Si72–O93": 1.66}, "stiff_vibrations_per_cm": [3860], "bonded_neighbours_Å": {"Si72": "O91 1.62, O60 1.64, O70 1.64, O93 1.66", "O93": "Si74 1.64, Si72 1.66"}, "bader_charges_e": {"Si72": 3.25, "O93": -1.61}, "gap_eV": {"r²SCAN+rVV10": 5.79, "HSE06-D3(BJ)": 6.9}, "band_edges_from_the_vacuum_eV": {"r²SCAN+rVV10": {"highest_filled": -8.0, "lowest_empty": -2.21}, "HSE06-D3(BJ)": {"highest_filled": -8.95, "lowest_empty": -2.05}}, "dipole_e_Å": -0.42, "angles_deg": {"Si72–O93–Si74": 143}}, {"state": "the arriving gas", "is": "a molecule of H₂O", "lengths_Å": {"O96–H97": 0.96}, "stiff_vibrations_per_cm": [1629, 3778, 3882], "bonded_neighbours_Å": {"O96": "H97 0.96, H98 0.96", "H97": "O96 0.96"}, "bader_charges_e": {"O96": -1.25, "H97": 0.62}, "homo_lumo_gap_eV": {"r²SCAN+rVV10": 7.19, "HSE06-D3(BJ)": 7.95}}, {"state": "the adsorbed complex", "is": "a minimum off the path, the lowest that was found with the gas whole, which may lie at another site", "energy_eV": -1.16, "lengths_Å": {"O96–H97": 0.97, "O96–Si74": 1.81, "H98–O91": 1.65}, "stiff_vibrations_per_cm": [1613, 2949, 3717, 3815], "bonded_neighbours_Å": {"Si74": "O63 1.67, O78 1.67, O93 1.75, O77 1.79, O96 1.81", "O91": "H92 0.96, Si72 1.67", "O96": "H97 0.97, H98 1.01, Si74 1.81", "H97": "O96 0.97", "H98": "O96 1.01"}, "bader_charges_e": {"Si74": 3.24, "O91": -1.46, "O96": -1.42, "H97": 0.7, "H98": 0.73, "sum over the atoms from the gas": 0.01}, "gap_eV": {"r²SCAN+rVV10": 5.55, "HSE06-D3(BJ)": 6.6}, "dipole_e_Å": -0.06, "other_bonds_since_the_reactants": "Si74–O96 formed"}, {"state": "the path's start", "is": "a minimum", "energy_eV": -0.42, "lengths_Å": {"Si72–O96": 5.4, "O93–H97": 4.53, "O96–H97": 0.97, "Si72–O93": 1.67}}, {"state": "saddle 1", "is": "a saddle", "energy_eV": -0.07, "lengths_Å": {"Si72–O96": 2.48, "O93–H97": 2.55, "O96–H97": 0.98, "Si72–O93": 1.71}, "angles_deg": {"H97–O96–Si72": 112, "O93–Si72–O96": 77, "O96–H97–O93": 86, "Si72–O93–H97": 86}, "stiff_vibrations_per_cm": [1728, 3517, 3585, 3859], "bonded_neighbours_Å": {"Si72": "O91 1.63, O60 1.65, O70 1.67, O93 1.71", "O93": "Si74 1.63, Si72 1.71", "O96": "H98 0.97, H97 0.98", "H97": "O96 0.98"}, "bader_charges_e": {"Si72": 3.23, "O93": -1.62, "O96": -1.36, "H97": 0.68, "sum over the atoms from the gas": -0.01}, "gap_eV": {"r²SCAN+rVV10": 5.52, "HSE06-D3(BJ)": 6.61}, "dipole_e_Å": -0.18, "other_bonds_since_the_reactants": "O50–Si71 formed"}, {"state": "intermediate 1", "is": "a minimum", "energy_eV": -0.28, "lengths_Å": {"Si72–O96": 1.81, "O93–H97": 2.33, "O96–H97": 1.01, "Si72–O93": 1.84}, "other_bonds_since_the_reactants": "O50–Si71 formed"}, {"state": "saddle 2", "is": "a saddle", "energy_eV": -0.08, "lengths_Å": {"Si72–O96": 1.75, "O93–H97": 2.37, "O96–H97": 1.05, "Si72–O93": 2.39}, "angles_deg": {"H97–O96–Si72": 128, "O93–Si72–O96": 75, "O96–H97–O93": 89, "Si72–O93–H97": 64}, "stiff_vibrations_per_cm": [1693, 2215, 3116, 3623], "bonded_neighbours_Å": {"Si72": "O91 1.61, O60 1.64, O70 1.67, O96 1.75", "O93": "Si74 1.55", "O96": "H98 1.00, H97 1.05, Si72 1.75", "H97": "O96 1.05"}, "bader_charges_e": {"Si72": 3.21, "O93": -1.55, "O96": -1.48, "H97": 0.71, "sum over the atoms from the gas": -0.06}, "gap_eV": {"r²SCAN+rVV10": 5.06, "HSE06-D3(BJ)": 6.12}, "dipole_e_Å": -0.39, "other_bonds_since_the_reactants": "O50–Si71 formed"}, {"state": "intermediate 2", "is": "a minimum", "energy_eV": -0.55, "lengths_Å": {"Si72–O96": 1.81, "O93–H97": 2.86, "O96–H97": 1.01, "Si72–O93": 3.36}, "other_bonds_since_the_reactants": "O50–Si71 and H92–O93 formed, and O91–H92 parted"}, {"state": "saddle 3", "is": "a saddle", "energy_eV": -0.4, "lengths_Å": {"Si72–O96": 1.81, "O93–H97": 2.11, "O96–H97": 0.99, "Si72–O93": 3.24}, "angles_deg": {"H97–O96–Si72": 113, "O93–Si72–O96": 63, "O96–H97–O93": 136, "Si72–O93–H97": 47}, "stiff_vibrations_per_cm": [1696, 1884, 3015, 3408], "bonded_neighbours_Å": {"Si72": "O91 1.54, O60 1.63, O70 1.64, O96 1.81", "O93": "H92 1.08, Si74 1.57", "O96": "H97 0.99, H98 1.00, Si72 1.81", "H97": "O96 0.99"}, "bader_charges_e": {"Si72": 3.19, "O93": -1.53, "O96": -1.45, "H97": 0.72, "sum over the atoms from the gas": -0.03}, "gap_eV": {"r²SCAN+rVV10": 5.01, "HSE06-D3(BJ)": 6.08}, "dipole_e_Å": -0.65, "other_bonds_since_the_reactants": "H92–O93 formed, and O91–H92 parted"}, {"state": "the path's end", "is": "a minimum", "energy_eV": -2.0, "lengths_Å": {"Si72–O96": 1.62, "O93–H97": 0.97, "O96–H97": 2.66, "Si72–O93": 3.53}, "stiff_vibrations_per_cm": [3606, 3747, 3832], "bonded_neighbours_Å": {"Si72": "O60 1.61, O96 1.62, O70 1.63, O91 1.63", "O93": "H97 0.97, Si74 1.60", "O96": "H98 0.97, Si72 1.62", "H97": "O93 0.97"}, "bader_charges_e": {"Si72": 3.24, "O93": -1.51, "O96": -1.46, "H97": 0.71, "sum over the atoms from the gas": -0.08}, "gap_eV": {"r²SCAN+rVV10": 5.76, "HSE06-D3(BJ)": 6.86}, "dipole_e_Å": -0.34}]}, "structures": {"about": "Positions in Å of the reacting groups and the atoms that hold them, with the vacuum along +z. The minima and saddles are r²SCAN+rVV10's. The slab is periodic in its plane, so two bonded atoms may be printed a cell apart.", "the path's start": "O60 8.06 5.89 13.14; O70 9.82 6.10 15.11; Si72 8.27 5.70 14.76; Si74 7.50 2.67 14.73; O91 7.41 6.79 15.59; H92 6.45 6.79 15.49; O93 7.79 4.19 15.27; O96 12.66 2.56 14.70; H97 11.79 2.21 14.48; H98 12.47 3.38 15.18", "saddle 1": "O60 8.08 5.85 13.11; O70 9.71 6.42 15.13; Si72 8.28 5.65 14.74; Si74 7.29 2.69 14.62; O91 7.29 6.68 15.53; H92 6.40 6.36 15.69; O93 7.58 4.17 15.24; O96 10.08 4.00 14.32; H97 9.79 3.09 14.54; H98 10.85 4.14 14.89", "saddle 2": "O60 8.00 5.88 13.16; O70 9.73 6.77 14.89; Si72 8.42 5.74 14.74; Si74 6.87 2.67 14.59; O91 7.48 6.37 15.88; H92 6.78 5.72 16.06; O93 6.86 4.03 15.34; O96 9.39 4.30 14.91; H97 9.07 3.29 14.88; H98 10.31 4.41 15.27", "saddle 3": "O60 8.17 5.96 13.06; O70 9.74 6.89 14.96; Si72 8.48 5.89 14.65; Si74 7.05 2.30 14.88; O91 7.29 5.78 15.62; H92 6.95 4.46 15.86; O93 6.92 3.39 16.00; O96 9.40 4.33 14.82; H97 8.90 3.65 15.33; H98 10.29 4.44 15.27", "the path's end": "O60 8.13 5.98 13.04; O70 9.80 6.89 14.94; Si72 8.66 5.79 14.55; Si74 7.21 2.25 14.94; O91 7.41 5.91 15.60; H92 6.72 6.56 15.42; O93 6.81 3.23 16.13; O96 9.27 4.30 14.70; H97 6.97 4.19 16.05; H98 9.97 4.15 15.34"}, "notes_on_the_results": {"doubts": ["The path's start lies 0.74 eV above the adsorbed complex. No path up to it was converged, so a higher saddle may lie there.", "By intermediate 2, O91–H92 parted too. The equation doesn't show that, and the energies include it.", "In the adsorbed complex a molecule is bonded to Si74, away from the reacting bond. The gas binds there by 1.16 eV in r²SCAN+rVV10, so much of a barrier that counts from there may be its release."]}, "run_times": ["search for the lowest product with the learned potential PET-MAD and D3(BJ) (98 atoms): 515 s on 16 vCPUs (AMD EPYC).", "search for the step's paths with the learned potential PET-MAD and D3(BJ) (98 atoms): 4,185 s on 16 vCPUs (Intel Xeon).", "starts for a second search with the learned potential PET-MAD and D3(BJ) (98 atoms): 402 s on 8 vCPUs (AMD EPYC).", "searches for saddles and their ends with a learned potential, and not DFT (98 atoms): 78 s on one shared H100.", "single points on a second search's paths with the learned potential PET-MAD and D3(BJ) (98 atoms): 170 s on 4 vCPUs (AMD EPYC).", "first guesses at the step's saddles with the learned potential PET-MAD and D3(BJ) (98 atoms): 586 s on 16 vCPUs (AMD EPYC).", "relaxations with a learned potential, and not DFT (98 atoms): 37 s on one shared H100.", "checks of the proposed structures with the learned potential PET-MAD and D3(BJ) (98 atoms): 23 s on 8 vCPUs (Intel Xeon).", "single points of a molecule or a capped cluster in HSE06-D3(BJ), ωB97M-V, r²SCAN+rVV10, in a triple-zeta basis, in PySCF (28 atoms): 547 s on 16 vCPUs (Intel Xeon).", "single points of a molecule or a capped cluster in HSE06-D3(BJ), ωB97M-V, r²SCAN+rVV10, in a triple-zeta basis, in PySCF (3 atoms): 12 s on 8 vCPUs (AMD EPYC).", "single points of a molecule or a capped cluster in HSE06-D3(BJ), ωB97M-V, r²SCAN+rVV10, in a triple-zeta basis, in PySCF, 5 runs (31 atoms): 236 to 317 s each on 32 vCPUs (AMD EPYC, Intel Xeon)."]}